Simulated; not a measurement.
{"formula": "Ca3Sc2Bi4", "space_group": "C2/m", "property": "orbital make-up of the electronic states", "method": {"name": "r²SCAN+rVV10, with Löwdin's projections of the states", "program": "our DFT code", "known_error": "In our tests on 61 crystals, our DFT code and VASP agreed within 0.05 eV on a centre and 1 point on a share nine times in ten, but another choice of orbitals often changes a share by 10 to 60% of itself, and typically moves a centre by 0.1 eV, or by 0.3 for an early metal's d and 0.7 for a metal's p."}, "notes": ["Our DFT code projects the states on free atoms' orbitals, made orthogonal by Löwdin's method, and our own script averages over energy, so counts and shares are approximate.", "A shell's centre is the mean energy of the middle 80% of its filled states, over all its element's atoms, and its marks are the means around their 10% and 90% points. Its count includes its share of the bonds, so a formally empty shell has one too.", "Energies are from the Fermi level, and states are counted down to −17 eV. A shell may have gaps between its marks, so its centre is a mean and needn't be a level. Weight in a distant band can pull a mark far out, and the centre too.", "Densities of states are of both spins, and are converged to about 5%, except beside narrow peaks and in dips. Those at the Fermi level are averaged over about 0.1 eV, so beside a steep edge they take in its tail.", "The rest of the states lies in shells that aren't named, such as most elements' outer s, or in no orbital, as between the atoms. Most metals' empty p shells aren't projected on, so their neighbours' counts and shares take in part of that weight.", "The empty d shell of Ca is projected on for the shares, and not for the counts.", "The d shells of Ca and Sc are wide enough to take in part of the neighbours' states, so their weight in the filled states and at the Fermi level can be too high.", "These states are calculated without spin–orbit coupling, which would split Bi 6p."], "values": {"filled_shells": {"Sc 3d": {"electrons_per_atom": 1.8, "centre_eV": -2.09, "lower_mark_eV": null, "upper_mark_eV": -1.0}, "Bi 6s": {"electrons_per_atom": 1.8, "centre_eV": -11.01, "lower_mark_eV": -11.5, "upper_mark_eV": -9.6}, "Bi 6p": {"electrons_per_atom": 4.4, "centre_eV": -2.47, "lower_mark_eV": -3.9, "upper_mark_eV": -1.1}}, "states_at_the_fermi_level_per_eV_per_atom": null, "mean_states_per_eV_per_atom_in_ranges_from_the_fermi_level": {"−1.5 to 0 eV": 0.38, "−0.3 to 0 eV": 0.041, "0 to 0.3 eV": 0.63, "0 to 1.5 eV": 0.93}, "shares_at_the_fermi_level_percent": {"Sc 3d": 67, "Ca 3d": 14, "Bi 6p": 10, "the rest": 9}, "states_at_the_fermi_level_per_eV_per_atom_of_its_element": null}, "structure": {"cell": {"a": 14.603, "b": 4.839, "c": 10.233, "beta": 130.46}, "sites": [["Ca", "2a", 0, 0, 0], ["Ca", "4i", 0.3516, 0, 0.2665], ["Sc", "4i", 0.3591, 0, 0.6827], ["Bi", "4i", 0.0855, 0, 0.4137], ["Bi", "4i", 0.3401, 0, 0.9486]], "relaxed_in": "r²SCAN+rVV10", "starting_structure": "a calculated one from the Alexandria database"}, "ground_state": {"method": "r²SCAN+rVV10", "program": "our DFT code", "energy_above_hull_meV_per_atom": 113, "magnetic_order": "none"}, "notes_on_the_results": {"notes": ["Part of Sc 3d lies far down, among the s bands, which pull its lower mark down to −5.6 eV, so that isn't given as a value.", "No value is given for the states at the Fermi level, since the states vary too steeply with energy there for an average to describe them.", "Within 1.5 eV of the Fermi level the density of states, per eV and atom and averaged over about 0.1 eV, is highest (1.36) at +1.15 eV. Within 1.5 eV of the Fermi level it is lowest (0.040) at −0.15 eV."]}, "run_times": {"this_property": ["Our DFT code, r²SCAN+rVV10 single point with density of states, 2 runs (9 atoms, 8×8×8 k-mesh, 15×15×15 k-mesh for the density of states): 65 s to 2.2 min each on 16 vCPUs.", "Of these, the runs added for the analysis of the shells (methods run: r²SCAN+rVV10) used 17 vCPU-minutes.", "Of these, the runs added for the analysis of the Fermi level (methods run: r²SCAN+rVV10) used 35 vCPU-minutes.", "A calculation may also rest on runs that weren't added for it."]}}